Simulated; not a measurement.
{"material": "amorphous SiO₂/largely crystalline HfO₂ with an oxide layer of 75% Ti and 25% Lu", "family": "dipole layers between amorphous silica and largely crystalline hafnia", "design": {"dopant": "Ti", "codopant": "Lu", "share": 25}, "added_cations_1e14_per_cm2": {"Lu": 1.81, "Ti": 5.44}, "method": "Learned potentials made this structure. NEP89 quenched the two films, and PET-MAD relaxed them, and then, with every mass set to 25 u, melted the middle of the stack at 5000 K, held it at 3200 K for 4.5 ps, cooled it to 1400 K in 9 ps and then to 100 K, and relaxed it. r²SCAN at 500 eV (PAW, Γ point, dipole correction) then relaxed it for up to 12 steps, towards 0.12 eV/Å. Atoms tagged 0 stayed where the potentials put them, and those tagged 2 moved as one body. The undoped stacks' and crystalline oxides' values were calculated beforehand in the DFT code, with the same PAW files. A threshold shift is the vacuum step of a blank, which is the same stack with a layer of HfO₂, less this stack's.", "check_against_measurements": "This method missed its check: for six elements, differences between mean shifts were 0.32 V off, where 0.25 was allowed and predicting no change gives 0.44. That supports a large change's direction, and not its size. The other quantities are unchecked. No measured shift was compared for Lu. Measured with Ti alone, in other stacks: about +0.25 V for 1 nm of its oxide (Maeng et al., Applied Physics Letters 96, 082905, 2010).", "limits": "There is no silicon channel, gate metal or fixed charge, and the layer was put at the interface by hand. The potentials have no explicit long-range electrostatics. PET-MAD's energies favour large dipoles more than r²SCAN's do, so it probably exaggerates differences between layers. The slab's free faces can set its gap. The melt's height is fixed by an assumed volume for each oxide, which the added thickness mostly repeats.", "note": "This is one small glass. Its step scatters from glass to glass by 0.6 to 1.2 V, depending on the layer, so only the mean of many is a prediction. A state's shares are as the DFT code divides it among the atoms, and another division would give other shares.", "zero_of_the_shifts": "The blank only adds HfO₂ to HfO₂, which should shift nothing, yet its vacuum step lies 0.26 ± 0.05 V from that of the stack with no layer, for an unknown cause. So the zero of these shifts is unsure by about that much, and those from the blank were mostly more negative than the measured ones. This layer's mean shift is negative from the blank and positive from the stack with no layer, so the calculation doesn't show which way it moves a threshold.", "threshold_shift_of_all_cells_V": {"mean": -0.099, "standard_error": 0.064, "cells": 126, "mean_from_the_stack_with_no_layer": 0.167}, "r2SCAN": {"vacuum_step_hafnia_less_silica_eV": -2.069, "slab_gap_eV": 3.403, "highest_filled_state_shares": {"Si": 0.03, "O": 0.9, "Hf": 0.0, "Lu": 0.06, "Ti": 0.0}, "lowest_empty_state_shares": {"Si": 0.0, "O": 0.2, "Hf": 0.04, "Lu": 0.0, "Ti": 0.76}, "threshold_shift_V": -0.333, "largest_force_left_eV_per_angstrom": 0.048, "dopants": {"Lu": {"effective_coordination_number": 5.32, "oxygen_bond_angstrom": 2.183, "share_of_its_oxygens_on_Si": 0.36, "share_of_its_oxygens_on_Hf": 0.64}, "Ti": {"effective_coordination_number": 4.34, "oxygen_bond_angstrom": 1.865, "share_of_its_oxygens_on_Si": 0.22, "share_of_its_oxygens_on_Hf": 0.7}}, "Si_O_Si_bridges": 44, "oxygens_on_one_Si": 8, "O_O_bonds": 0}, "structure_from_the_learned_potentials": {"cell_angstrom": [10.5, 10.5, 29.0], "elements": "Si O O O O O Si Si Si O O Si O O O O Si O Si O O Si Si O O O Si O O Si O O Si Si O Si O Si O O Si Si Si O O O O O Si O O O O O O O O O Si O O O Si O Si O Si O O O Si O Hf Hf Hf O O O O O O O O O O O O Hf Hf Hf O O Hf Hf Hf O Hf Hf O Hf Hf O O O O O Hf O O O Hf Hf O Hf O O O Hf O Hf O O O O O O O O Hf O O O O O O Hf Hf Hf O Hf O O O O O O O O O O Lu O Ti O O O O Ti O O Ti O Ti O Ti Lu Ti", "tags": "11100010111010010101100000010100011110001100100101010010101101101001010122221122211221111112112221212121112211112111221221111222221221212221112211111111111111111111111", "positions_angstrom": [[8.134, 6.602, 12.299], [8.839, 5.014, 9.845], [6.058, 9.113, 10.056], [1.648, 9.165, 5.616], [3.771, 7.743, 5.238], [7.476, 1.032, 5.879], [1.974, 0.533, 12.058], [8.667, 5.42, 8.292], [6.061, 8.415, 11.511], [3.602, 5.584, 13.792], [6.63, 3.546, 10.682], [5.131, 8.196, 6.025], [10.316, 0.48, 10.193], [7.151, 5.95, 8.172], [3.136, 3.356, 7.181], [6.771, 9.284, 12.665], [9.757, 3.975, 6.27], [6.794, 6.978, 11.432], [4.71, 3.02, 7.154], [4.028, 3.307, 11.058], [1.986, 4.061, 9.512], [0.182, 9.459, 6.232], [2.316, 7.725, 5.934], [6.136, 0.165, 7.901], [9.752, 8.157, 5.895], [8.655, 4.036, 7.458], [6.038, 0.501, 6.342], [2.57, 9.783, 11.154], [9.465, 2.635, 5.465], [2.406, 3.436, 10.977], [4.958, 1.707, 6.216], [1.26, 6.576, 5.515], [10.224, 6.617, 6.08], [3.174, 8.283, 11.288], [8.187, 4.963, 12.312], [5.304, 2.71, 10.28], [7.943, 7.261, 13.828], [5.891, 5.716, 7.183], [1.317, 1.88, 8.483], [0.708, 3.971, 6.987], [6.325, 0.12, 9.526], [8.161, 4.037, 10.967], [0.189, 0.71, 8.642], [9.818, 6.382, 7.651], [8.82, 0.495, 12.452], [0.458, 9.828, 7.808], [9.933, 0.17, 5.516], [5.382, 1.09, 10.452], [9.016, 1.282, 6.233], [1.743, 0.715, 15.956], [6.062, 6.858, 6.009], [9.045, 2.686, 11.035], [9.345, 1.273, 7.853], [4.539, 5.926, 8.075], [3.442, 7.599, 9.869], [2.402, 7.455, 7.545], [2.882, 8.528, 15.792], [9.585, 5.311, 5.342], [8.972, 1.06, 10.956], [9.445, 7.314, 11.75], [4.741, 8.423, 7.596], [2.185, 7.28, 12.132], [2.177, 5.797, 13.051], [5.104, 2.772, 8.698], [7.154, 8.689, 14.124], [5.697, 9.625, 5.519], [1.774, 3.389, 8.052], [4.232, 0.625, 15.694], [5.662, 4.224, 6.584], [4.557, 8.265, 12.077], [3.788, 7.325, 8.351], [7.804, 0.56, 9.964], [4.416, 4.46, 23.322], [7.916, 9.713, 23.34], [6.166, 1.796, 22.225], [7.916, 0.681, 21.948], [2.661, 7.583, 19.901], [6.21, 0.183, 16.896], [6.168, 8.418, 23.709], [4.417, 3.207, 21.737], [7.92, 8.462, 21.755], [1.777, 1.948, 11.248], [3.805, 9.882, 18.264], [6.164, 5.608, 23.755], [6.163, 0.362, 23.761], [9.801, 9.844, 20.349], [6.058, 9.949, 20.06], [1.19, 9.192, 16.416], [4.637, 8.738, 19.655], [2.493, 6.037, 18.41], [2.577, 4.539, 19.746], [4.416, 0.68, 21.94], [9.558, 6.11, 18.324], [0.692, 3.484, 19.593], [4.416, 9.715, 23.337], [0.916, 0.681, 21.941], [0.916, 4.462, 23.327], [7.974, 2.658, 19.532], [4.418, 8.46, 21.754], [0.169, 2.749, 15.949], [7.915, 4.46, 23.326], [4.936, 7.682, 17.809], [2.666, 0.364, 23.758], [9.284, 4.199, 16.222], [6.224, 7.244, 19.978], [9.232, 4.389, 19.361], [2.668, 7.05, 22.234], [9.663, 3.168, 23.701], [9.804, 2.08, 20.193], [0.85, 2.488, 17.892], [4.325, 3.284, 19.638], [0.679, 8.664, 19.665], [9.669, 8.421, 23.711], [7.982, 9.462, 19.818], [0.769, 7.523, 17.807], [10.436, 9.11, 14.933], [7.917, 5.936, 21.942], [9.665, 1.799, 22.229], [8.418, 8.713, 17.98], [9.668, 7.052, 22.235], [2.668, 5.609, 23.755], [5.904, 8.426, 15.097], [9.737, 7.156, 20.011], [8.091, 0.764, 18.722], [2.668, 2.006, 20.041], [2.667, 3.169, 23.693], [0.912, 3.208, 21.743], [9.667, 0.364, 23.762], [2.666, 1.798, 22.224], [7.916, 3.209, 21.74], [4.318, 2.381, 17.827], [9.666, 5.609, 23.755], [0.918, 5.933, 21.941], [8.052, 9.851, 14.821], [0.917, 8.459, 21.753], [8.161, 10.362, 16.86], [0.916, 9.715, 23.336], [6.167, 7.051, 22.234], [6.165, 3.166, 23.694], [4.633, 9.23, 16.366], [6.078, 2.315, 20.163], [7.683, 5.942, 17.618], [4.418, 5.934, 21.937], [2.666, 8.421, 23.708], [1.932, 4.547, 12.047], [3.016, 0.998, 13.215], [10.404, 2.056, 14.038], [4.447, 2.933, 15.116], [0.942, 6.188, 13.97], [5.839, 5.12, 15.906], [2.509, 1.102, 18.077], [1.063, 10.035, 18.279], [2.92, 1.739, 14.841], [1.983, 3.294, 15.247], [6.969, 2.557, 15.492], [6.991, 3.274, 17.862], [0.768, 5.078, 18.184], [9.784, 0.417, 14.021], [4.89, 5.102, 18.899], [9.586, 0.99, 16.118], [7.434, 4.125, 16.329], [0.754, 10.262, 12.834], [5.507, 1.888, 16.409], [3.199, 5.51, 16.692], [4.124, 4.776, 15.344], [0.295, 7.994, 13.119], [6.042, 6.329, 18.364]]}, "structure_after_r2SCAN": {"cell_angstrom": [10.5, 10.5, 29.0], "elements": "Si O O O O O Si Si Si O O Si O O O O Si O Si O O Si Si O O O Si O O Si O O Si Si O Si O Si O O Si Si Si O O O O O Si O O O O O O O O O Si O O O Si O Si O Si O O O Si O Hf Hf Hf O O O O O O O O O O O O Hf Hf Hf O O Hf Hf Hf O Hf Hf O Hf Hf O O O O O Hf O O O Hf Hf O Hf O O O Hf O Hf O O O O O O O O Hf O O O O O O Hf Hf Hf O Hf O O O O O O O O O O Lu O Ti O O O O Ti O O Ti O Ti O Ti Lu Ti", "tags": "11100010111010010101100000010100011110001100100101010010101101101001010122221122211221111112112221212121112211112111221221111222221221212221112211111111111111111111111", "positions_angstrom": [[8.368, 6.62, 12.224], [8.867, 5.017, 9.839], [6.152, 9.136, 10.064], [1.648, 9.165, 5.616], [3.771, 7.743, 5.238], [7.476, 1.032, 5.879], [2.182, 0.544, 12.049], [8.667, 5.42, 8.292], [6.21, 8.454, 11.522], [3.86, 5.622, 13.724], [6.688, 3.56, 10.68], [5.131, 8.196, 6.025], [10.366, 0.485, 10.197], [7.151, 5.95, 8.172], [3.136, 3.356, 7.181], [6.91, 9.335, 12.68], [9.757, 3.975, 6.27], [7.009, 7.054, 11.433], [4.71, 3.02, 7.154], [4.105, 3.347, 11.057], [2.011, 4.053, 9.52], [0.182, 9.459, 6.232], [2.316, 7.725, 5.934], [6.136, 0.165, 7.901], [9.752, 8.157, 5.895], [8.655, 4.036, 7.458], [6.038, 0.501, 6.342], [2.757, 9.805, 11.127], [9.465, 2.635, 5.465], [2.485, 3.466, 10.982], [4.958, 1.707, 6.216], [1.26, 6.576, 5.515], [10.224, 6.617, 6.08], [3.313, 8.289, 11.298], [8.279, 4.984, 12.316], [5.362, 2.728, 10.27], [8.332, 7.398, 13.737], [5.891, 5.716, 7.183], [1.317, 1.88, 8.483], [0.708, 3.971, 6.987], [6.381, 0.144, 9.521], [8.217, 4.045, 10.974], [0.189, 0.71, 8.642], [9.818, 6.382, 7.651], [8.996, 0.494, 12.463], [0.458, 9.828, 7.808], [9.933, 0.17, 5.516], [5.439, 1.111, 10.454], [9.016, 1.282, 6.233], [2.11, 0.83, 15.89], [6.062, 6.858, 6.009], [9.106, 2.699, 11.06], [9.345, 1.273, 7.853], [4.539, 5.926, 8.075], [3.493, 7.579, 9.882], [2.402, 7.455, 7.545], [3.265, 8.644, 15.837], [9.585, 5.311, 5.342], [9.043, 1.077, 10.968], [9.725, 7.203, 11.648], [4.741, 8.423, 7.596], [2.338, 7.316, 12.187], [2.385, 5.82, 13.075], [5.104, 2.772, 8.698], [7.446, 8.759, 14.097], [5.697, 9.625, 5.519], [1.774, 3.389, 8.052], [4.588, 0.71, 15.719], [5.662, 4.224, 6.584], [4.71, 8.244, 12.068], [3.788, 7.325, 8.351], [7.854, 0.59, 9.994], [4.925, 4.538, 23.287], [8.425, 9.791, 23.305], [6.675, 1.874, 22.19], [8.425, 0.759, 21.913], [3.161, 7.655, 19.859], [6.608, 0.259, 16.872], [6.677, 8.496, 23.675], [4.926, 3.285, 21.702], [8.429, 8.54, 21.72], [1.89, 1.962, 11.281], [4.297, 9.982, 18.285], [6.673, 5.686, 23.72], [6.672, 0.44, 23.726], [10.322, 9.921, 20.327], [6.55, 10.014, 20.066], [1.553, 9.305, 16.39], [5.132, 8.814, 19.638], [3.016, 6.107, 18.353], [3.089, 4.628, 19.696], [4.925, 0.758, 21.905], [10.05, 6.206, 18.275], [1.189, 3.572, 19.541], [4.925, 9.793, 23.302], [1.425, 0.759, 21.906], [1.425, 4.54, 23.293], [8.467, 2.766, 19.483], [4.928, 8.538, 21.719], [0.584, 2.737, 15.886], [8.424, 4.538, 23.291], [5.394, 7.753, 17.794], [3.175, 0.442, 23.723], [9.738, 4.215, 16.187], [6.713, 7.303, 19.967], [9.73, 4.486, 19.314], [3.177, 7.128, 22.2], [10.172, 3.246, 23.666], [10.296, 2.176, 20.153], [1.344, 2.595, 17.834], [4.824, 3.372, 19.606], [1.18, 8.733, 19.629], [10.178, 8.499, 23.676], [8.487, 9.607, 19.818], [1.202, 7.628, 17.754], [10.717, 9.135, 14.988], [8.426, 6.014, 21.907], [10.174, 1.877, 22.194], [8.841, 8.795, 17.996], [10.177, 7.13, 22.201], [3.177, 5.687, 23.72], [6.262, 8.422, 15.124], [10.25, 7.221, 19.98], [8.547, 0.864, 18.679], [3.176, 2.09, 19.99], [3.176, 3.247, 23.658], [1.421, 3.286, 21.709], [10.176, 0.442, 23.727], [3.175, 1.876, 22.189], [8.425, 3.287, 21.705], [4.802, 2.496, 17.791], [10.175, 5.687, 23.721], [1.427, 6.011, 21.906], [8.338, 9.923, 14.796], [1.426, 8.537, 21.719], [8.553, 10.404, 16.839], [1.425, 9.793, 23.301], [6.676, 7.129, 22.199], [6.674, 3.244, 23.66], [5.029, 9.312, 16.381], [6.586, 2.417, 20.133], [8.159, 6.034, 17.544], [4.927, 6.012, 21.902], [3.175, 8.499, 23.673], [2.065, 4.59, 12.064], [3.29, 0.984, 13.157], [10.609, 2.1, 13.991], [4.845, 3.007, 15.057], [1.178, 6.198, 14.043], [6.337, 5.18, 15.702], [3.004, 1.197, 18.002], [1.575, 10.126, 18.264], [3.317, 1.803, 14.755], [2.323, 3.303, 15.067], [7.409, 2.596, 15.486], [7.475, 3.423, 17.84], [1.274, 5.191, 18.168], [10.038, 0.452, 13.982], [5.394, 5.189, 18.849], [10.006, 0.99, 16.136], [7.895, 4.205, 16.27], [0.975, 10.264, 12.837], [5.925, 1.962, 16.359], [3.709, 5.493, 16.645], [4.605, 4.865, 15.226], [0.405, 7.944, 13.176], [6.552, 6.432, 18.353]]}, "run_times": ["melt and quench of 2 cells with the learned potential PET-MAD, 64 runs (167 atoms): 2,076 to 5,847 s each on 4 vCPUs (AMD EPYC, Intel Xeon).", "r²SCAN relaxation, 128 runs (167 atoms): 122 to 1,165 s each on 16 vCPUs (AMD EPYC, Intel Xeon).", "HSE06 single point, 4 runs (167 atoms): 754 to 1,381 s each on 16 vCPUs (Intel Xeon)."]}